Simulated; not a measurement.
{"material": "amorphous Sn₀.₈Hf₀.₂O₁.₂₂N₀.₅₂ on GaN", "family": "amorphous insulators on GaN and silicon carbide", "design": {"channel": "GaN", "host": "Sn", "guest": "Hf", "share": 0.2, "nitrogen": 0.3}, "what": "one cell of amorphous Sn₀.₈Hf₀.₂O₁.₂₂N₀.₅₂", "formula": "Hf8Sn32N20O50", "method": "Quenched from the melt with the learned potential PET-MAD, which also gave the vibrations, and relaxed with its cell in r²SCAN (our DFT code). The gap with vibrations is from one snapshot, so its difference from the gap at rest is noisy. A gap is at Γ. It passes over one filled level for every 20 anions, and up to as many empty ones that are spread over fewer than ten atoms. The optical permittivity is from r²SCAN in VASP.", "check_against_measurements": {"summary": "Barriers for holes were compared with 18 photoemission values from three groups, mostly of simple oxides on GaN. A change of insulator within one group's values was 0.63 eV off, against 1.03 eV for predicting no change, but among the metal oxides alone it was hardly better than predicting no change. Barriers for electrons failed the same check (1.6 eV off, no better than no change), and oxynitrides, the interface's own dipole and the other properties are unchecked.", "properties": {"barrier for holes": {"bar": "missed, with an error in a change of 0.63 eV, where 0.5 was allowed and predicting no change gives 1.03", "least_change_taken_as_resolved": "0.65 eV"}}, "failed": {"barrier for electrons": "an error in a change of 1.63 eV, against a bar of 0.50 and 1.60 for predicting no change"}}, "caveats": ["By our own rule, a cell is partly crystallised if its cations' strongest Bragg peak is over half a perfect crystal's. Glassy ones have 0.15 to 0.4 of it, and some lie between.", "The hybrid's gaps of these glasses can miss those of real films by about 2 eV either way. Silica's is 9.9 eV against a measured 8.9 (Afanas'ev and Stesmans, 2000), and MgO's barriers on GaN are 2.3 eV for holes and 0.1 for electrons, against a measured 1.2 and 2.8 (Supardan and colleagues, 2019)."], "caution": "Some of these results are doubtful; see the notes after them.", "quench_ps": 14.4, "partly_crystallised": false, "density_g_cm3": 6.404, "optical_permittivity_zz": 15.054, "gap_ev": {"r2scan": 2.625, "hse06": 3.484, "dielectric_dependent_pbe0": 2.731, "dielectric_dependent_pbe0_with_vibrations": 2.672}, "cations": {"Hf": {"anions_around": 6.125, "median_bond_angstrom": 2.102}, "Sn": {"anions_around": 4.969, "median_bond_angstrom": 2.079}}, "largest_force_left_ev_angstrom": 0.017, "structure_from_learned_potential": {"lattice_angstrom": [[11.789, 0.0, 0.0], [0.0, 11.789, 0.0], [0.0, 0.0, 11.789]], "sites_fractional": [["Hf", 0.9816, 0.4483, 0.5577], ["O", 0.8402, 0.7942, 0.1832], ["O", 0.5445, 0.4316, 0.6096], ["Sn", 0.2705, 0.7388, 0.7664], ["N", 0.4921, 0.4779, 0.1246], ["Sn", 0.4156, 0.4435, 0.4679], ["O", 0.3405, 0.6349, 0.6325], ["O", 0.2138, 0.8744, 0.8622], ["Sn", 0.8949, 0.7242, 0.5362], ["O", 0.8469, 0.7915, 0.6902], ["O", 0.3387, 0.2925, 0.052], ["O", 0.6633, 0.6782, 0.7607], ["O", 0.4107, 0.8273, 0.7271], ["Sn", 0.165, 0.0381, 0.8815], ["N", 0.5049, 0.2734, 0.817], ["Sn", 0.7046, 0.8487, 0.2919], ["O", 0.2218, 0.9747, 0.0533], ["Sn", 0.6901, 0.8519, 0.7119], ["O", 0.024, 0.9537, 0.2176], ["O", 0.0726, 0.2878, 0.5374], ["Sn", 0.5655, 0.6976, 0.9057], ["O", 0.329, 0.0124, 0.2636], ["O", 0.2293, 0.3226, 0.3141], ["Sn", 0.4541, 0.4219, 0.7491], ["O", 0.2352, 0.6606, 0.9145], ["Sn", 0.1705, 0.048, 0.1963], ["N", 0.8306, 0.0526, 0.1105], ["Sn", 0.6295, 0.1619, 0.7518], ["O", 0.6107, 0.0735, 0.8998], ["Sn", 0.7765, 0.1356, 0.2654], ["N", 0.1392, 0.0661, 0.3774], ["N", 0.5962, 0.8614, 0.5682], ["Sn", 0.2062, 0.3274, 0.1483], ["Sn", 0.6576, 0.0443, 0.0598], ["Sn", 0.3388, 0.1327, 0.652], ["N", 0.2148, 0.6072, 0.3596], ["Hf", 0.2393, 0.8039, 0.0304], ["Hf", 0.9359, 0.1941, 0.0515], ["O", 0.8448, 0.2785, 0.1762], ["O", 0.9666, 0.3543, 0.9752], ["N", 0.0931, 0.1985, 0.1521], ["O", 0.6226, 0.1627, 0.5618], ["Hf", 0.939, 0.8919, 0.0746], ["N", 0.1283, 0.7417, 0.6644], ["N", 0.1736, 0.4934, 0.0942], ["Sn", 0.1693, 0.3434, 0.696], ["Hf", 0.4675, 0.9547, 0.8763], ["O", 0.3298, 0.3081, 0.6246], ["O", 0.9516, 0.6222, 0.9128], ["O", 0.0776, 0.7892, 0.0654], ["Hf", 0.6778, 0.3276, 0.5283], ["Sn", 0.872, 0.3284, 0.8097], ["O", 0.8169, 0.4289, 0.4833], ["Sn", 0.1888, 0.6484, 0.5296], ["O", 0.891, 0.5839, 0.6397], ["N", 0.0025, 0.3911, 0.7228], ["Sn", 0.9743, 0.9901, 0.3772], ["N", 0.3535, 0.7828, 0.172], ["N", 0.2911, 0.4092, 0.8264], ["N", 0.843, 0.1827, 0.8943], ["N", 0.9881, 0.8687, 0.496], ["Sn", 0.8361, 0.3875, 0.3059], ["Sn", 0.2821, 0.985, 0.4356], ["O", 0.5935, 0.4316, 0.4126], ["O", 0.2205, 0.0004, 0.6063], ["O", 0.6204, 0.1303, 0.2009], ["O", 0.7355, 0.2608, 0.3762], ["O", 0.4864, 0.0518, 0.7169], ["Sn", 0.0141, 0.5112, 0.017], ["Sn", 0.8767, 0.0263, 0.8367], ["N", 0.3999, 0.0945, 0.4919], ["O", 0.7072, 0.6459, 0.9898], ["O", 0.6167, 0.8599, 0.8654], ["O", 0.15, 0.4924, 0.585], ["O", 0.7429, 0.2848, 0.689], ["Sn", 0.7791, 0.6357, 0.1422], ["O", 0.7938, 0.9792, 0.3578], ["Sn", 0.3511, 0.2391, 0.8928], ["Hf", 0.8274, 0.617, 0.799], ["O", 0.7606, 0.7163, 0.4302], ["Sn", 0.084, 0.9042, 0.6339], ["N", 0.3102, 0.8139, 0.4619], ["Sn", 0.0925, 0.2405, 0.3776], ["O", 0.4246, 0.7941, 0.9481], ["O", 0.0283, 0.0034, 0.758], ["N", 0.9356, 0.5495, 0.1699], ["O", 0.5504, 0.9242, 0.348], ["Sn", 0.4481, 0.7631, 0.5649], ["O", 0.7474, 0.0184, 0.7195], ["O", 0.729, 0.5071, 0.2538], ["Sn", 0.3115, 0.5146, 0.9647], ["O", 0.0044, 0.4028, 0.3518], ["O", 0.7802, 0.4661, 0.8335], ["O", 0.0007, 0.6105, 0.4508], ["N", 0.2132, 0.1839, 0.7793], ["Sn", 0.4597, 0.9236, 0.1911], ["O", 0.4671, 0.5591, 0.8687], ["N", 0.4652, 0.4879, 0.2131], ["Hf", 0.6423, 0.5926, 0.3844], ["O", 0.8565, 0.8869, 0.9256], ["O", 0.9329, 0.1559, 0.3585], ["Sn", 0.0661, 0.5613, 0.2885], ["O", 0.0197, 0.0457, 0.9772], ["O", 0.63, 0.8906, 0.1426], ["N", 0.4805, 0.6447, 0.4279], ["Sn", 0.3499, 0.7084, 0.3233], ["O", 0.4816, 0.0053, 0.0467], ["O", 0.6413, 0.6934, 0.2431], ["Sn", 0.5512, 0.0176, 0.5065], ["O", 0.3397, 0.0664, 0.8979]]}, "structure_after_r2scan": {"lattice_angstrom": [[11.631, 0.149, -0.248], [0.149, 11.909, 0.08], [-0.248, 0.08, 11.814]], "sites_fractional": [["Hf", 0.9741, 0.4552, 0.5455], ["O", 0.8366, 0.7854, 0.1844], ["O", 0.5389, 0.4302, 0.6046], ["Sn", 0.2816, 0.7252, 0.7684], ["N", 0.5574, 0.3324, 0.1305], ["Sn", 0.4103, 0.4499, 0.4623], ["O", 0.3431, 0.6249, 0.6284], ["O", 0.2116, 0.8754, 0.8529], ["Sn", 0.8985, 0.7293, 0.5379], ["O", 0.8516, 0.7952, 0.6918], ["O", 0.302, 0.252, 0.0522], ["O", 0.6617, 0.6899, 0.747], ["O", 0.4311, 0.7984, 0.735], ["Sn", 0.1698, 0.0437, 0.8748], ["N", 0.5104, 0.2881, 0.8352], ["Sn", 0.707, 0.8445, 0.3047], ["O", 0.2042, 0.9748, 0.0473], ["Sn", 0.6955, 0.8668, 0.7096], ["O", 0.0333, 0.9448, 0.221], ["O", 0.0743, 0.2907, 0.5359], ["Sn", 0.5543, 0.713, 0.88], ["O", 0.329, 0.0037, 0.2646], ["O", 0.2298, 0.3166, 0.318], ["Sn", 0.4462, 0.4239, 0.741], ["O", 0.2458, 0.6621, 0.921], ["Sn", 0.1711, 0.0497, 0.1955], ["N", 0.8391, 0.0598, 0.1166], ["Sn", 0.6442, 0.179, 0.7881], ["O", 0.618, 0.0766, 0.9237], ["Sn", 0.7895, 0.1469, 0.2776], ["N", 0.1435, 0.0639, 0.3783], ["N", 0.5941, 0.872, 0.5679], ["Sn", 0.197, 0.3274, 0.1527], ["Sn", 0.6621, 0.0463, 0.0851], ["Sn", 0.3454, 0.1344, 0.6531], ["N", 0.2111, 0.6161, 0.36], ["Hf", 0.2334, 0.804, 0.0245], ["Hf", 0.9295, 0.2026, 0.0527], ["O", 0.8405, 0.2857, 0.1716], ["O", 0.956, 0.3568, 0.9701], ["N", 0.0796, 0.2007, 0.1699], ["O", 0.6316, 0.1675, 0.5063], ["Hf", 0.9358, 0.8798, 0.0898], ["N", 0.1348, 0.7348, 0.6671], ["N", 0.1384, 0.4898, 0.128], ["Sn", 0.1675, 0.3448, 0.6926], ["Hf", 0.4797, 0.9717, 0.8933], ["O", 0.3338, 0.3109, 0.628], ["O", 0.9402, 0.6238, 0.9165], ["O", 0.0756, 0.7799, 0.0692], ["Hf", 0.6734, 0.3255, 0.515], ["Sn", 0.8674, 0.3351, 0.7999], ["O", 0.7931, 0.4709, 0.4653], ["Sn", 0.1862, 0.6456, 0.5288], ["O", 0.8938, 0.5872, 0.6379], ["N", 0.9959, 0.3889, 0.712], ["Sn", 0.9835, 0.9833, 0.3799], ["N", 0.3489, 0.7806, 0.1701], ["N", 0.29, 0.4147, 0.8301], ["N", 0.8144, 0.1943, 0.8836], ["N", 0.9964, 0.8669, 0.5029], ["Sn", 0.8333, 0.4099, 0.2836], ["Sn", 0.2861, 0.9803, 0.4415], ["O", 0.5764, 0.4235, 0.4007], ["O", 0.2306, 0.9926, 0.6134], ["O", 0.629, 0.1283, 0.2258], ["O", 0.7638, 0.2845, 0.3747], ["O", 0.4961, 0.0695, 0.7336], ["Sn", 0.9911, 0.5098, 0.0272], ["Sn", 0.8857, 0.0401, 0.8395], ["N", 0.3987, 0.0944, 0.4955], ["O", 0.6863, 0.6507, 0.9825], ["O", 0.6236, 0.8688, 0.8606], ["O", 0.1433, 0.492, 0.5848], ["O", 0.7346, 0.2863, 0.678], ["Sn", 0.7491, 0.6406, 0.1386], ["O", 0.8033, 0.9754, 0.3544], ["Sn", 0.3483, 0.2476, 0.8935], ["Hf", 0.8232, 0.6204, 0.7887], ["O", 0.7601, 0.7216, 0.4304], ["Sn", 0.094, 0.8994, 0.645], ["N", 0.3171, 0.812, 0.4629], ["Sn", 0.0932, 0.2378, 0.3791], ["O", 0.4318, 0.8149, 0.9558], ["O", 0.0298, 0.009, 0.7525], ["N", 0.9061, 0.547, 0.1775], ["O", 0.5489, 0.921, 0.3453], ["Sn", 0.4598, 0.7544, 0.566], ["O", 0.7486, 0.0297, 0.726], ["O", 0.6942, 0.5045, 0.2359], ["Sn", 0.3438, 0.5189, 0.9745], ["O", 0.9987, 0.4066, 0.3566], ["O", 0.7724, 0.4721, 0.8195], ["O", 0.002, 0.6151, 0.4508], ["N", 0.2177, 0.1858, 0.771], ["Sn", 0.4576, 0.9141, 0.188], ["O", 0.4595, 0.5751, 0.8448], ["N", 0.4844, 0.354, 0.1822], ["Hf", 0.6492, 0.5785, 0.3865], ["O", 0.8761, 0.9033, 0.9323], ["O", 0.9379, 0.1483, 0.3727], ["Sn", 0.0677, 0.5558, 0.2818], ["O", 0.0256, 0.0968, 0.951], ["O", 0.6352, 0.8896, 0.1481], ["N", 0.4871, 0.64, 0.4313], ["Sn", 0.3498, 0.7087, 0.3247], ["O", 0.4823, 0.0207, 0.0631], ["O", 0.6328, 0.6983, 0.2523], ["Sn", 0.5568, 0.0234, 0.4895], ["O", 0.3409, 0.0708, 0.9021]]}, "notes_on_the_results": {"known_limit": "Against 12 measured cases on GaN and SiC, ten of this method's conduction edges were within about 0.8 eV, as often high as low. MgO's was about 3 eV too low, and that of an oxide of Al and Ti 1.5 eV too high. So a change in the barrier for electrons between insulators was no better than predicting none. "}, "run_times": ["r²SCAN and HSE06 on the channel's crystal in our DFT code (4 atoms): 11 s on 16 vCPUs (Intel Xeon).", "melt, quench and vibrations of the glass with PET-MAD, 6 runs (110 atoms): 2,010 to 2,147 s each on 4 vCPUs (AMD EPYC).", "r²SCAN relaxation of the glass in our DFT code, 6 runs (110 atoms): 217 to 1,774 s each on 16 vCPUs (AMD EPYC, Intel Xeon).", "levels of the glass in our DFT code, once with HSE06 and twice with dielectric-dependent PBE0, 6 runs (110 atoms): 431 to 950 s each on 16 vCPUs (AMD EPYC, Intel Xeon).", "melt and quench of the insulator on the channel with PET-MAD, 10 runs (299 atoms): 1,138 to 5,496 s each on 16 vCPUs (AMD EPYC, Intel Xeon).", "r²SCAN relaxation of the stack in our DFT code, 10 runs (389 atoms): 470 to 986 s each on 16 vCPUs (AMD EPYC, Intel Xeon)."]}